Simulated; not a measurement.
{"formula": "La2ZnIn", "space_group": "P4/mmm", "property": "orbital make-up of the electronic states", "method": {"name": "r²SCAN, with Löwdin's projections of the states", "program": "our DFT code", "known_error": "In our tests on 61 crystals, our DFT code and VASP agreed within 0.05 eV on a centre and 1 point on a share nine times in ten, but another choice of orbitals often changes a share by 10 to 60% of itself, and typically moves a centre by 0.1 eV, or by 0.3 for an early metal's d and 0.7 for a metal's p."}, "notes": ["Our DFT code projects the states on free atoms' orbitals, made orthogonal by Löwdin's method, and our own script averages over energy, so counts and shares are approximate.", "A shell's centre is the mean energy of the middle 80% of its filled states, over all its element's atoms, and its marks are the means around their 10% and 90% points. Its count includes its share of the bonds, so a formally empty shell has one too.", "In our tests against measurement (in arXiv:1505.05245 and arXiv:2007.11150), r²SCAN put the d states of Zn and Cd 1.6 to 3.2 eV too high.", "Energies are from the Fermi level, and states are counted down to −12 eV, or −17 for La 5d, Zn 3d, In 5s and In 5p. A shell may have gaps between its marks, so its centre is a mean and needn't be a level. Weight in a distant band can pull a mark far out, and the centre too.", "Densities of states are of both spins, and are converged to about 5%, except beside narrow peaks and in dips. Those at the Fermi level are averaged over about 0.1 eV, so beside a steep edge they take in its tail.", "The rest of the states lies in shells that aren't named, such as most elements' outer s, or in no orbital, as between the atoms. Most metals' empty p shells aren't projected on, so their neighbours' counts and shares take in part of that weight.", "The d shell of La is wide enough to take in part of the neighbours' states, so its weight in the filled states and at the Fermi level can be too high.", "The f shell of La is empty in the free atom, so its count is mixed in from other states, and its weight in the filled states and at the Fermi level depends much on the projection.", "These states are calculated without spin–orbit coupling, which would split In 5p."], "caution": "The crystal's structure or ground state is in some doubt; see the notes after the results.", "structure": {"cell": {"a": 3.836, "c": 7.798}, "sites": [["La", "2g", 0, 0, 0.229], ["Zn", "1c", 0.5, 0.5, 0], ["In", "1d", 0.5, 0.5, 0.5]], "relaxed_in": "r²SCAN", "starting_structure": "a calculated one, made by putting other elements into a structure from the Materials Project or the Crystallography Open Database and relaxing it with the learned potential PET-OMat"}, "values": {"filled_shells": {"La 5d": {"electrons_per_atom": 2.4, "centre_eV": -1.57, "lower_mark_eV": -4.7, "upper_mark_eV": -0.2}, "La 4f": {"electrons_per_atom": 0.1, "centre_eV": -0.91, "lower_mark_eV": -3.4, "upper_mark_eV": -0.1}, "Zn 3d": {"electrons_per_atom": 9.9, "centre_eV": -7.14, "lower_mark_eV": -7.2, "upper_mark_eV": -7.1}, "In 5s": {"electrons_per_atom": 1.2, "centre_eV": -5.25, "lower_mark_eV": -6.2, "upper_mark_eV": -3.2}, "In 5p": {"electrons_per_atom": 2.0, "centre_eV": -1.35, "lower_mark_eV": -3.6, "upper_mark_eV": -0.3}}, "states_at_the_fermi_level_per_eV_per_atom": 0.82, "mean_states_per_eV_per_atom_in_ranges_from_the_fermi_level": {"−1.5 to 0 eV": 0.86, "−0.3 to 0 eV": 1.07, "0 to 0.3 eV": 0.72, "0 to 1.5 eV": 1.1}, "shares_at_the_fermi_level_percent": {"La 5d": 64, "In 5p": 18, "La 4f": 7, "In 5s": 1, "the rest": 10}, "states_at_the_fermi_level_per_eV_per_atom_of_its_element": {"La 5d": 1.05, "La 4f": 0.11, "Zn 3d": 0.014, "In 5s": 0.038, "In 5p": 0.58}}, "ground_state": {"method": "r²SCAN", "program": "our DFT code", "energy_above_hull_meV_per_atom": 21, "magnetic_order": "none"}, "notes_on_the_results": {"notes": ["Within 1.5 eV of the Fermi level the density of states, per eV and atom and averaged over about 0.1 eV, is highest (1.96) at +1.10 eV. Within 1.5 eV of the Fermi level it is lowest (0.25) at +0.55 eV.", "The remaining notes are on the crystal's structure and ground state.", "Learned potentials relaxed some other structures of this formula and put them higher, and DFT didn't calculate them, so one may still be lower."]}, "run_times": {"this_property": ["Our DFT code, r²SCAN single point with density of states (4 atoms, 405 k-points, 2,601-point k-mesh for the density of states): 21 s on 4 vCPUs (AMD EPYC)."]}}